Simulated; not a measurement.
{"formula": "CuP3O9", "space_group": "Cc", "property": "refractive index and optical absorption", "method": {"name": "r²SCAN by independent particles, moved to HSE06's gap, without excitons, local fields, phonons or spin–orbit coupling", "program": "dft", "known_error": "We have no test on magnets, and in our tests on 54 other crystals with direct gaps over 1.2 eV, it missed the refractive index measured below the gap by 3% on average."}, "notes": ["In a magnet one shift for all transitions is crude, and those within an ion's own shell, which colour many such crystals, are missing.", "The onsets share the error of HSE06's gap. In our tests on nine magnetic oxides of copper, HSE06's gap was always wider than the measured one, by 1.4 eV on average.", "The remaining notes are on the crystal's structure and ground state.", "r²SCAN can choose the wrong magnetic order, or give one to a crystal that really has none."], "caution": "The crystal's structure or ground state is in some doubt; see the notes after the results.", "structure": {"cell": {"a": 12.91, "b": 6.388, "c": 9.269, "beta": 126.81}, "sites": [["Cu", "4a", 0, 0.2398, 0], ["P", "4a", 0.1345, 0.1022, 0.8203], ["P", "4a", 0.2435, 0.4534, 0.7368], ["P", "4a", 0.3646, 0.086, 0.6791], ["O", "4a", 0.0211, 0.1115, 0.8257], ["O", "4a", 0.1211, 0.038, 0.1813], ["O", "4a", 0.1546, 0.4017, 0.0852], ["O", "4a", 0.1629, 0.3303, 0.7866], ["O", "4a", 0.2659, 0.0539, 0.01], ["O", "4a", 0.2802, 0.2855, 0.6477], ["O", "4a", 0.3584, 0.4602, 0.4103], ["O", "4a", 0.3975, 0.0235, 0.3444], ["O", "4a", 0.4754, 0.1461, 0.6769]], "relaxed_in": "r²SCAN", "starting_structure": "a calculated one from the Alexandria database"}, "values": {"refractive_index_at_long_wavelengths": 1.93, "electronic_permittivity": 3.71, "refractive_index_at_589_nm": 2.21, "refractive_index_at_589_nm_by_polarisation": {"at 53° from a": 2.06, "along b": 2.13, "at 17° from c": 2.42}, "birefringence_at_long_wavelengths": 0.168, "birefringence_at_589_nm": 0.355, "abbe_number": null, "onset_of_direct_absorption_at_1_per_μm_eV": 2.43, "onset_above_band_gap_eV": 0.06, "onset_of_direct_absorption_at_10_per_μm_eV": 2.55, "direct_absorption_at_589_nm_per_μm": 0, "efficiency_of_an_ideal_solar_cell_0.5_μm_thick_by_direct_absorption_percent": 13.4}, "ground_state": {"method": "r²SCAN", "program": "dft", "energy_above_hull_meV_per_atom": 20, "magnetic_order": "ferromagnetic", "kind_of_order_is_decided_in_this_method": false}, "notes_on_the_results": {"notes": ["Every transition is moved up by 1.17 eV, which makes the least direct gap 2.43 eV, as in HSE06. The band gap in HSE06 is 2.38 eV, and without phonons nothing is absorbed between the two.", "The transition across r²SCAN's least direct gap, at Γ, is weak: its Kane energy 2|p|²/m is 0.12 eV, as a mean over polarisations. No transition at that point up to 3.0 eV higher has a mean Kane energy of 1 eV.", "The polarisations' onsets lie close together: their spread, from where one reaches 1 per μm to where all do, is 0.03 eV.", "Up to 9 eV, the mean ε₂, smoothed, has peaks of 5.1 at 3.0 eV, 0.50 at 6.5 eV and 0.40 at 7.7 eV.", "The mean index rises by 0.6946 from 656 to 486 nm, for an Abbe number of 1.7, which doesn't count, since the crystal absorbs at or near those wavelengths.", "Sunlight (AM1.5G) offers 7.8 mA/cm² above the band gap of 2.38 eV, of which a film 500 nm thick on a mirror, with no reflection at its front, absorbs 7.0 by direct transitions. With only the radiative loss of a perfect absorber with that gap, a film's efficiency would be 13.4%.", "The remaining notes are on the crystal's structure and ground state.", "The magnetic order is undecided, since the lowest states are too close to rank with confidence.", "The gap depends on the order: in r²SCAN and on the same k-points, another state, with opposed spins and no net moment, has a gap that is 0.15 eV wider.", "Without a U, the gap in r²SCAN of a compound with moments on an open d shell can be several times too narrow."]}, "run_times": {"this_property": ["HSE06 single point with band energies (26 atoms, 30 k-points, bands at 8 k-points, spin-polarised): 2.4 min on 16 vCPUs (AMD EPYC).", "r²SCAN single point with independent-particle optics, 2 runs (26 atoms, 144 k-points, spin-polarised): 1.7 min (1 k-point for the optics, 33 empty bands) and 16 min (70 empty bands) on 16 vCPUs (AMD EPYC).", "Together these used 5.3 vCPU-hours."]}}